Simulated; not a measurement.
{"formula": "MgCdO2", "space_group": "R-3m", "property": "point defect", "of": {"defect": "interstitial Cd"}, "method": {"name": "DD-RSH-CAM supercell at one k-point, with the atoms held where r²SCAN left them after a search in PBEsol, and corrected for its size", "program": "VASP 6.6.1, with our DFT code for the band gap and the permittivities, and pydefect 0.10.1 for the correction"}, "notes": ["Charges from +2 to 0 were calculated, in a supercell of 72 atoms whose images lie 9.5 Å apart. There, at one mean-value k-point, away from Γ, VASP relaxed seven defect structures with PBEsol, and then, with r²SCAN, the best at each charge that the defect held. A relaxation stops, often at its first step in the second functional, once it is predicted to gain under 4 meV more in the first or 8 meV in the second, and that gain is counted. One that runs out of steps may have up to 50 meV left. The size correction (after Kumagai and Oba) uses a static permittivity of 13.5 to 14.9 by axis.", "Only its likeliest places were calculated, so a lower one may have been missed. Only the nearest neighbours are listed, so longer bonds may be left out.", "In our tests on nine oxides of Zn, Cd or main-group metals, DD-RSH-CAM's gap was always wider than the measured one, by 0.7 eV on average. So this gap may be too wide, and levels may lie nearer one edge or both than is given.", "The remaining notes are on the crystal's structure and ground state.", "The gap of an oxide of Zn, Cd, In or tetravalent Sn in r²SCAN is often half the real one."], "caution": "Some of these results are doubtful; see the notes after them.", "structure": {"cell": {"a": 3.139, "c": 15.717}, "sites": [["Mg", "3a", 0, 0, 0], ["Cd", "3b", 0, 0, 0.5], ["O", "6c", 0, 0, 0.2604]], "relaxed_in": "r²SCAN", "starting_structure": "a calculated one from the Open Quantum Materials Database"}, "values": {"host_band_gap_eV": 4.03, "stable_charges": [2, 0], "further_charges_may_be_stable": true, "transition_levels": [{"charges": "+2/0", "above_valence_band_eV": 3.28, "below_conduction_band_eV": 0.76}]}, "ground_state": {"method": "r²SCAN", "program": "our DFT code", "energy_above_hull_meV_per_atom": 59, "magnetic_order": "none"}, "notes_on_the_results": {"notes": ["VASP then ran DD-RSH-CAM on three of the defect's structures and on the perfect cell, with the atoms held. Those are the states that were stable in r²SCAN or might become so, and the hybrid hasn't tested any other charge. The valence-band top is the perfect cell's highest level, moved by r²SCAN's step from its k-point to the true top, and the gap of 4.0 eV is DD-RSH-CAM's by our DFT code. DD-RSH-CAM's share of exact exchange falls from 100% at short range to 24% at long range, which is the inverse of the crystal's electronic permittivity, and is half way between at 0.3 Å.", "As the Fermi level rises through the gap, the defect's charge goes from +2 to 0. (+2/0) lies 3.28 eV above the valence-band top and 0.76 eV below the conduction-band bottom. It takes more than one electron at once (negative U), and there the charge +1 lies 0.38 eV higher. No negative state was found to be stable in the gap.", "Counting from the valence-band top, the study from r²SCAN's energies, in HSE06's gap of 2.9 eV, has (+2/0) at 2.81 eV. That puts (+2/0) 0.12 eV below HSE06's conduction-band bottom.", "At a charge of +2, it has 4 O at 2.08 to 2.20 Å, 3 Cd at 2.50 Å and 1 Mg at 2.50 Å, and 3 Cd atoms have moved 0.6 to 0.7 Å away from it. At a charge of 0, it has 4 O at 2.11 to 2.31 Å, 1 Cd at 2.38 Å and 3 Mg at 2.54 Å, and one Cd atom has moved 1.0 Å away from it.", "No run was made at a negative charge, since the search stops where PBEsol shows no level of the defect's own for more electrons, so such a state isn't ruled out."], "on_the_method": {"known_error": "This sort of defect wasn't checked systematically, but donors' levels deeper than 0.1 eV were 0.4 eV from measured ones on average, and anion vacancies' 0.2 eV."}}, "run_times": {"this_property": ["Our DFT code, r²SCAN DFPT permittivity and Born charges with their ground state (4 atoms, 432 k-points, further k-points of its own for the field's response): 19 s on 4 vCPUs (AMD EPYC).", "Our DFT code, RPA@r²SCAN dielectric matrix at one q-point with its ground state (4 atoms, 16 k-points, 401 empty bands, 150 eV screening cutoff): 3 s on 4 vCPUs (AMD EPYC).", "Our DFT code, DD-RSH-CAM single point (4 atoms, 256 k-points): 13 s on 16 vCPUs (AMD EPYC).", "Our DFT code, DD-RSH-CAM's screened stand-in single point with band energies (4 atoms, 256 k-points, bands at 2 k-points): 17 s on 16 vCPUs (Intel Xeon).", "Our DFT code, r²SCAN single point (4 atoms, 256 k-points): 2 s on 4 vCPUs (Intel Xeon 6975P-C).", "Our DFT code, HSE06 single point with band energies (4 atoms, 256 k-points, bands at 2 k-points): 16 s on 16 vCPUs (AMD EPYC).", "Our DFT code, r²SCAN single point with band energies (4 atoms, 500 k-points, bands at 4 k-points): 9 s on 4 vCPUs (Intel Xeon Platinum 8124M).", "Our DFT code, r²SCAN DFPT Γ-point phonons, permittivity and Born charges with their ground state (4 atoms, 432 k-points, further k-points of its own for the field's response): 20 s on 4 vCPUs (Intel Xeon 6975P-C).", "pydefect, finite-size charge corrections, 9 runs: 2 to 4 s each on 4 vCPUs, summing to 21 s.", "Its runs, timed or not, include those on the perfect crystal, and the semilocal search for the defect's structures."]}}